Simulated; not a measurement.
{"formula": "LaCu(SO4)2", "space_group": "P-3m1", "property": "band gap", "method": {"name": "HSE06, without phonons or spin–orbit coupling, but for the values that name the coupling", "program": "dft", "known_error": "In our tests on 80 compounds of Cu or Ag, HSE06 missed the measured gap by 0.35 eV on average, and was usually too narrow."}, "notes": ["The remaining notes are on the crystal's structure and ground state.", "r²SCAN binds monovalent Cu in oxides too weakly against divalent Cu and the metal, by about 0.1 eV for each Cu atom in our test against measurement. So it makes Cu₂O unstable against CuO and Cu, though the real one is stable."], "structure": {"cell": {"a": 5.161, "c": 7.092}, "sites": [["La", "1a", 0, 0, 0], ["Cu", "1b", 0, 0, 0.5], ["S", "2d", "1/3", "2/3", 0.2153], ["O", "2d", "1/3", "2/3", 0.0038], ["O", "6i", 0.1763, 0.8237, 0.2798]], "relaxed_in": "r²SCAN", "starting_structure": "a calculated one from the Alexandria database"}, "values": {"band_gap_eV": 3.99, "gap_type": "indirect", "valence_top_at": "M", "conduction_bottom_at": "Γ", "least_direct_gap_eV": 4.02, "least_direct_gap_at": "Γ", "band_gap_with_spin_orbit_eV": 3.9}, "ground_state": {"method": "r²SCAN", "program": "dft", "energy_above_hull_meV_per_atom": 87, "band_gap_eV": 1.37, "magnetic_order": "none"}, "notes_on_the_results": {"notes": ["The gap with spin–orbit coupling is HSE06's, less the 0.09 eV that the coupling takes from the gap in r²SCAN on this structure."]}, "run_times": {"this_property": ["HSE06 single point with band energies (12 atoms, 108 k-points, bands at 2 k-points): 23 s on 16 vCPUs (AMD EPYC).", "r²SCAN+SOC single point with band energies (12 atoms, 72 k-points, with a search for the band edges over many further k-points): 10 s on 16 vCPUs (AMD EPYC).", "Together these used 8.8 vCPU-minutes.", "Of these, the runs added for a study of the band edges with spin–orbit coupling (methods run: r²SCAN+SOC) used 2.7 vCPU-minutes.", "A calculation may also rest on runs that weren't added for it."]}}